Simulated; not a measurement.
{"material": "amorphous SiO₂/largely crystalline HfO₂ with an oxide layer of 75% Nb and 25% Dy", "family": "dipole layers between amorphous silica and largely crystalline hafnia", "design": {"dopant": "Dy", "codopant": "Nb", "share": 75}, "added_cations_1e14_per_cm2": {"Dy": 1.81, "Nb": 5.44}, "method": "Learned potentials made this structure. NEP89 quenched the two films, and PET-MAD relaxed them, and then, with every mass set to 25 u, melted the middle of the stack at 5000 K, held it at 3200 K for 4.5 ps, cooled it to 1400 K in 9 ps and then to 100 K, and relaxed it. r²SCAN in our DFT code at 500 eV (PAW, Γ point, dipole correction) then relaxed it for up to 12 steps, towards 0.12 eV/Å. Atoms tagged 0 stayed where the potentials put them, and those tagged 2 moved as one body. The undoped stacks' and crystalline oxides' values were calculated beforehand in our DFT code, with the same PAW files. A threshold shift is the vacuum step of a blank, which is the same stack with a layer of HfO₂, less this stack's. The learned potential is poor for open 4f shells, so it melted Y in place of Dy, and only the DFT relaxation tells the two apart. There Dy is trivalent, with its 4f electrons held in the core, so their levels are left out of the gap.", "check_against_measurements": "This method missed its check: for six elements, differences between mean shifts were 0.32 V off, where 0.25 was allowed and predicting no change gives 0.44. That supports a large change's direction, and not its size. The other quantities are unchecked. Measured with Dy alone, in other stacks: about −0.25 V from a 1 nm cap, of which an unknown share reached the interface (Van Elshocht et al., Journal of Vacuum Science and Technology B 27, 209, 2009). No measured shift was compared for Nb.", "limits": "There is no silicon channel, gate metal or fixed charge, and the layer was put at the interface by hand. The potentials have no explicit long-range electrostatics. PET-MAD's energies favour large dipoles more than r²SCAN's do, so it probably exaggerates differences between layers. The slab's free faces can set its gap. The melt's height is fixed by an assumed volume for each oxide, which the added thickness mostly repeats.", "note": "This is one small glass. Its step scatters from glass to glass by 0.6 to 1.2 V, depending on the layer, so only the mean of many is a prediction. A state's shares are as our DFT code divides it among the atoms, and another division would give other shares.", "caution": "Some of these results are doubtful; see the notes after them.", "zero_of_the_shifts": "The blank only adds HfO₂ to HfO₂, which should shift nothing, yet its vacuum step lies 0.26 ± 0.05 V from that of the stack with no layer, for an unknown cause. So the zero of these shifts is unsure by about that much, and those from the blank were mostly more negative than the measured ones. This layer's mean shift is negative from the blank and positive from the stack with no layer, so the calculation doesn't show which way it moves a threshold.", "threshold_shift_of_all_cells_V": {"mean": -0.151, "standard_error": 0.07, "cells": 128, "mean_from_the_stack_with_no_layer": 0.113}, "r2SCAN": {"vacuum_step_hafnia_less_silica_eV": -0.844, "slab_gap_eV": 3.347, "highest_filled_state_shares": {"O": 0.95, "Si": 0.0, "Hf": 0.05, "Nb": 0.0, "Dy": 0.0}, "lowest_empty_state_shares": {"O": 0.32, "Si": 0.01, "Hf": 0.02, "Nb": 0.65, "Dy": 0.0}, "threshold_shift_V": -0.422, "largest_force_left_eV_per_angstrom": 0.091, "dopants": {"Dy": {"effective_coordination_number": 5.86, "oxygen_bond_angstrom": 2.261, "share_of_its_oxygens_on_Si": 0.46, "share_of_its_oxygens_on_Hf": 0.69}, "Nb": {"effective_coordination_number": 5.47, "oxygen_bond_angstrom": 1.971, "share_of_its_oxygens_on_Si": 0.37, "share_of_its_oxygens_on_Hf": 0.52}}, "Si_O_Si_bridges": 40, "oxygens_on_one_Si": 16, "O_O_bonds": 0}, "structure_from_the_learned_potentials": {"cell_angstrom": [10.5, 10.5, 30.0], "elements": "O O Si O O O O O O Si Si O Si Si Si O O O Si O O O Si O O O Si Si O O Si O O O Si O Si O O Si O O O O O Si O Si O Si Si O O Si Si Si O O O O O Si O O O O Si Si O O O O Hf O O Hf Hf O O Hf O O O Hf O O O O O O O O O Hf O O O Hf Hf O O Hf O Hf O O Hf O Hf O Hf O O O Hf O Hf Hf O O O O O Hf Hf O Hf Hf Hf Hf O O O O O O Hf O O O O Hf O O O Nb O Nb O Dy O O Dy O O Nb O O O O O Nb O Nb O O O O Nb O", "tags": "01111011100000101111101111100001011011100010001001100011011011101101010121122121111122211211222211222111122221212111122222112112111111221122222211111111111111111111111111", "positions_angstrom": [[4.499, 5.243, 8.259], [1.998, 2.359, 9.775], [5.77, 1.384, 11.554], [4.946, 3.327, 15.466], [4.169, 9.268, 11.985], [5.368, 9.921, 8.089], [10.17, 2.39, 12.39], [6.271, 2.778, 12.057], [7.786, 7.088, 10.921], [0.792, 3.009, 8.91], [7.914, 2.068, 6.635], [8.447, 5.785, 8.768], [2.76, 0.124, 5.895], [0.438, 2.083, 6.125], [8.838, 6.028, 10.294], [2.792, 8.955, 5.481], [0.882, 4.427, 11.173], [10.348, 6.648, 10.253], [7.521, 7.126, 12.524], [6.558, 5.834, 12.892], [8.962, 6.884, 13.181], [0.823, 3.657, 5.74], [4.898, 5.951, 12.594], [6.28, 0.944, 10.086], [0.203, 8.388, 14.253], [7.035, 1.984, 15.712], [3.024, 2.696, 10.955], [3.788, 9.513, 8.282], [1.086, 4.467, 8.191], [6.609, 2.054, 5.63], [2.963, 7.455, 6.312], [4.857, 6.142, 10.963], [4.731, 3.863, 6.005], [5.956, 0.33, 12.749], [3.949, 5.388, 9.825], [4.02, 1.155, 5.476], [1.143, 6.013, 10.996], [1.865, 0.264, 12.077], [4.405, 7.191, 13.467], [8.201, 5.135, 7.312], [9.337, 1.757, 5.882], [6.716, 5.608, 6.742], [8.816, 0.132, 15.0], [8.079, 3.522, 7.339], [2.84, 0.066, 7.514], [6.01, 0.874, 8.505], [3.942, 3.866, 10.382], [5.057, 2.26, 6.163], [9.622, 5.495, 6.541], [10.007, 3.531, 11.267], [7.02, 7.56, 16.777], [3.342, 8.028, 7.789], [1.396, 0.926, 5.435], [5.08, 5.308, 6.73], [3.162, 10.288, 11.279], [5.511, 2.096, 16.364], [7.493, 1.018, 7.826], [4.375, 4.594, 13.281], [4.588, 0.804, 16.266], [1.676, 6.366, 6.329], [2.494, 6.125, 10.099], [5.323, 9.347, 13.127], [9.925, 2.915, 9.759], [4.261, 6.503, 5.932], [3.179, 9.708, 9.783], [5.614, 2.476, 17.879], [0.707, 5.04, 6.678], [0.008, 6.905, 13.69], [0.707, 1.94, 7.707], [2.44, 2.768, 12.409], [5.08, 1.998, 7.776], [6.688, 8.434, 12.957], [9.077, 4.751, 23.026], [0.175, 8.341, 17.328], [3.245, 5.884, 15.576], [3.826, 2.164, 24.132], [7.326, 2.165, 24.134], [4.59, 9.4, 14.566], [5.575, 6.113, 24.507], [3.938, 0.992, 20.491], [2.111, 5.032, 20.846], [9.35, 7.502, 20.226], [2.03, 3.724, 16.738], [9.171, 8.969, 18.906], [0.322, 8.888, 22.75], [9.078, 3.309, 24.556], [3.825, 8.887, 22.747], [5.585, 10.195, 20.838], [3.845, 10.112, 18.977], [3.83, 6.165, 22.548], [8.263, 8.145, 15.881], [0.269, 5.013, 18.818], [7.32, 8.886, 22.749], [9.07, 10.0, 23.034], [7.324, 6.167, 22.548], [9.071, 0.865, 24.506], [2.117, 0.251, 20.988], [0.368, 6.198, 20.449], [5.573, 10.003, 23.036], [7.33, 3.637, 22.74], [2.075, 3.306, 24.55], [0.244, 0.92, 20.463], [5.54, 7.602, 20.339], [4.362, 7.458, 15.501], [9.024, 10.178, 20.8], [0.326, 6.168, 22.547], [5.578, 4.753, 23.025], [5.574, 0.868, 24.513], [0.322, 7.41, 24.136], [5.791, 8.63, 17.088], [3.824, 7.411, 24.136], [10.263, 2.088, 15.258], [9.07, 8.555, 24.561], [8.178, 1.808, 18.404], [5.333, 3.722, 19.359], [9.184, 4.921, 20.877], [2.002, 3.86, 18.669], [0.324, 2.164, 24.13], [2.074, 6.111, 24.503], [3.828, 3.635, 22.738], [2.074, 0.864, 24.503], [0.322, 0.916, 22.547], [2.85, 8.653, 16.304], [7.399, 0.97, 20.309], [7.32, 7.411, 24.138], [8.987, 2.214, 20.72], [9.15, 3.567, 19.191], [2.074, 9.998, 23.031], [3.05, 4.042, 14.968], [3.708, 6.402, 20.255], [5.402, 5.09, 20.897], [7.226, 9.809, 18.988], [1.855, 7.495, 19.926], [0.584, 2.456, 19.224], [3.832, 0.916, 22.549], [2.074, 8.554, 24.559], [2.048, 8.872, 18.252], [1.188, 0.062, 14.674], [7.321, 0.917, 22.55], [0.326, 3.636, 22.736], [5.571, 8.558, 24.565], [2.078, 4.75, 23.025], [9.074, 6.113, 24.505], [5.576, 3.311, 24.551], [1.162, 3.726, 14.167], [9.789, 9.219, 15.681], [0.124, 5.941, 14.987], [1.192, 1.67, 13.539], [3.798, 5.032, 18.786], [7.395, 6.25, 20.289], [3.386, 2.632, 19.562], [8.822, 4.675, 11.251], [6.518, 3.76, 13.908], [9.412, 10.456, 17.316], [7.267, 4.416, 19.064], [8.781, 1.551, 16.483], [9.331, 3.519, 17.02], [6.173, 6.505, 15.901], [5.76, 2.194, 20.591], [7.714, 7.304, 18.222], [2.803, 1.842, 14.681], [2.895, 0.082, 15.712], [0.495, 9.81, 19.306], [5.37, 8.959, 19.045], [3.864, 7.702, 18.567], [8.636, 4.156, 14.374], [1.11, 6.629, 12.513], [2.033, 0.295, 17.275], [10.141, 4.107, 15.34], [4.057, 1.321, 11.14]]}, "structure_after_r2SCAN": {"cell_angstrom": [10.5, 10.5, 30.0], "elements": "O O Si O O O O O O Si Si O Si Si Si O O O Si O O O Si O O O Si Si O O Si O O O Si O Si O O Si O O O O O Si O Si O Si Si O O Si Si Si O O O O O Si O O O O Si Si O O O O Hf O O Hf Hf O O Hf O O O Hf O O O O O O O O O Hf O O O Hf Hf O O Hf O Hf O O Hf O Hf O Hf O O O Hf O Hf Hf O O O O O Hf Hf O Hf Hf Hf Hf O O O O O O Hf O O O O Hf O O O Nb O Nb O Dy O O Dy O O Nb O O O O O Nb O Nb O O O O Nb O", "tags": "01111011100000101111101111100001011011100010001001100011011011101101010121122121111122211211222211222111122221212111122222112112111111221122222211111111111111111111111111", "positions_angstrom": [[4.499, 5.243, 8.259], [2.097, 2.487, 9.732], [5.875, 1.485, 11.503], [5.436, 3.62, 15.166], [4.274, 9.422, 11.951], [5.368, 9.921, 8.089], [10.408, 2.617, 12.487], [6.446, 2.894, 11.902], [8.07, 7.32, 10.808], [0.792, 3.009, 8.91], [7.914, 2.068, 6.635], [8.447, 5.785, 8.768], [2.76, 0.124, 5.895], [0.438, 2.083, 6.125], [8.997, 6.14, 10.217], [2.792, 8.955, 5.481], [1.041, 4.59, 11.176], [10.517, 6.695, 10.062], [7.83, 7.438, 12.404], [6.866, 6.129, 12.748], [9.245, 7.203, 13.096], [0.823, 3.657, 5.74], [5.209, 6.28, 12.496], [6.349, 0.944, 10.063], [0.544, 8.778, 14.032], [7.56, 2.372, 15.606], [3.159, 2.825, 10.877], [3.788, 9.513, 8.282], [1.086, 4.467, 8.191], [6.609, 2.054, 5.63], [2.963, 7.455, 6.312], [5.043, 6.368, 10.863], [4.731, 3.863, 6.005], [6.011, 0.482, 12.721], [4.094, 5.511, 9.826], [4.02, 1.155, 5.476], [1.298, 6.16, 10.895], [2.019, 0.463, 12.124], [4.881, 7.584, 13.406], [8.201, 5.135, 7.312], [9.337, 1.757, 5.882], [6.716, 5.608, 6.742], [9.322, 0.536, 14.989], [8.079, 3.522, 7.339], [2.84, 0.066, 7.514], [6.01, 0.874, 8.505], [4.107, 4.007, 10.409], [5.057, 2.26, 6.163], [9.622, 5.495, 6.541], [10.183, 3.698, 11.316], [7.591, 8.056, 16.698], [3.342, 8.028, 7.789], [1.396, 0.926, 5.435], [5.08, 5.308, 6.73], [3.258, 10.431, 11.261], [6.031, 2.521, 16.198], [7.493, 1.018, 7.826], [4.661, 4.942, 13.151], [5.16, 1.186, 16.15], [1.676, 6.366, 6.329], [2.651, 6.243, 10.026], [5.486, 9.408, 13.052], [10.01, 2.961, 9.866], [4.261, 6.503, 5.932], [3.194, 9.779, 9.787], [6.075, 3.104, 17.649], [0.707, 5.04, 6.678], [0.297, 7.285, 13.551], [0.707, 1.94, 7.707], [2.644, 2.956, 12.353], [5.08, 1.998, 7.776], [7.0, 8.751, 12.779], [9.731, 5.262, 22.952], [0.732, 8.8, 17.265], [3.756, 6.217, 15.495], [4.48, 2.675, 24.057], [7.98, 2.676, 24.059], [4.889, 9.652, 14.562], [6.229, 6.624, 24.432], [4.58, 1.45, 20.418], [2.758, 5.505, 20.78], [10.0, 7.95, 20.107], [2.746, 4.014, 16.721], [9.797, 9.425, 18.811], [0.976, 9.398, 22.676], [9.732, 3.82, 24.481], [4.479, 9.397, 22.673], [6.237, 10.668, 20.773], [4.497, 10.536, 18.931], [4.484, 6.676, 22.473], [8.873, 8.568, 15.842], [0.92, 5.463, 18.735], [7.974, 9.396, 22.674], [9.724, 10.51, 22.959], [7.978, 6.678, 22.473], [9.725, 1.376, 24.431], [2.762, 0.705, 20.907], [1.01, 6.652, 20.369], [6.227, 10.514, 22.962], [7.984, 4.147, 22.665], [2.729, 3.817, 24.475], [0.889, 1.376, 20.387], [6.176, 8.076, 20.286], [4.823, 7.799, 15.598], [9.669, 10.648, 20.729], [0.98, 6.678, 22.472], [6.232, 5.264, 22.95], [6.228, 1.379, 24.438], [0.976, 7.921, 24.062], [6.4, 9.174, 17.002], [4.478, 7.922, 24.062], [10.757, 2.498, 15.216], [9.724, 9.066, 24.486], [8.698, 2.281, 18.34], [5.984, 4.2, 19.255], [9.836, 5.391, 20.797], [2.652, 4.294, 18.623], [0.978, 2.674, 24.056], [2.727, 6.622, 24.428], [4.482, 4.146, 22.663], [2.728, 1.375, 24.429], [0.976, 1.427, 22.472], [3.299, 9.009, 16.316], [8.039, 1.43, 20.246], [7.974, 7.921, 24.063], [9.636, 2.681, 20.627], [9.79, 4.03, 19.118], [2.727, 10.509, 22.957], [3.502, 4.364, 14.894], [4.366, 6.858, 20.175], [6.043, 5.567, 20.81], [7.861, 10.287, 18.919], [2.514, 7.949, 19.866], [1.213, 2.903, 19.137], [4.485, 1.427, 22.474], [2.727, 9.065, 24.484], [2.677, 9.325, 18.24], [1.581, 0.352, 14.814], [7.975, 1.427, 22.475], [0.98, 4.147, 22.661], [6.225, 9.068, 24.491], [2.731, 5.261, 22.95], [9.728, 6.624, 24.43], [6.23, 3.822, 24.476], [1.601, 4.121, 14.132], [10.43, 9.673, 15.594], [0.494, 6.351, 14.861], [1.501, 1.945, 13.568], [4.43, 5.5, 18.709], [8.036, 6.716, 20.212], [4.02, 3.103, 19.546], [8.988, 4.84, 11.264], [6.94, 4.018, 13.611], [10.032, 10.939, 17.261], [7.915, 4.891, 18.997], [9.279, 1.965, 16.446], [9.858, 3.963, 16.932], [6.692, 6.976, 15.896], [6.407, 2.648, 20.438], [8.215, 7.795, 18.185], [3.197, 2.125, 14.592], [3.461, 0.448, 15.666], [1.115, 10.26, 19.243], [6.039, 9.409, 18.973], [4.537, 8.122, 18.443], [9.045, 4.466, 14.209], [1.32, 6.916, 12.333], [2.706, 0.727, 17.272], [10.527, 4.53, 15.204], [4.161, 1.446, 11.04]]}, "notes_on_the_results": {"known_limit": "Where our DFT code holds a lanthanide's 4f shell in the core, it uses pslibrary's PAW files with an added f projector. That projector was set by agreement with VASP, so a repeat in VASP isn't wholly independent. "}, "run_times": ["melt and quench of 2 cells with the learned potential PET-MAD, 64 runs (170 atoms): 2,602 to 6,623 s each on 4 vCPUs (AMD EPYC, Intel Xeon).", "r²SCAN relaxation in our DFT code, 128 runs (170 atoms): 112 to 731 s each on 16 vCPUs (AMD EPYC, Intel Xeon).", "HSE06 single point in our DFT code, 4 runs (170 atoms): 587 to 910 s each on 16 vCPUs (AMD EPYC, Intel Xeon)."]}